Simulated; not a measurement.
{"formula": "Ti2Pt2InSb", "space_group": "I-42d", "property": "infrared spectrum", "method": {"name": "r²SCAN, from the harmonic vibrations at Γ and the Born charges", "program": "dft", "known_error": "In our tests of r²SCAN on 200 measured infrared and Raman lines of 41 crystals, half of the frequencies were within 1.6% and nine in ten within 7%, soft ones worst, but no intensity was compared with a measurement."}, "notes": ["By symmetry, the optical modes are 2A1 + 4B1, seen in Raman spectra alone; 4B2 + 10E, seen in both Raman and infrared spectra; and 3A2, seen in neither.", "Only a few kinds of bond are examined in naming a mode's motion, so it may also stretch others.", "The lines are at their harmonic, transverse frequencies. Stability away from Γ wasn't calculated. Intensities are areas, averaged over directions and for a mole of the formula as it's written. A relative one has the largest as 100, and is null where symmetry forbids the line. Brackets give the direction of the field that is absorbed. Only the main shares of the kinetic energy are given.", "The values leave out spin–orbit coupling.", "The remaining notes are on the crystal's structure and ground state.", "In an intermetallic compound, boride, carbide or silicide of a transition metal, the gap in r²SCAN can be too wide as well as too narrow.", "With spin–orbit coupling a gap in r²SCAN is usually too narrow, so it needn't be nearer the real one than the gap without."], "structure": {"cell": {"a": 6.185, "c": 12.414}, "sites": [["Ti", "8c", 0, 0, 0.245], ["Pt", "8d", 0.2559, 0.25, 0.125], ["In", "4a", 0, 0, 0], ["Sb", "4b", 0, 0, 0.5]], "relaxed_in": "r²SCAN", "starting_structure": "a calculated one from the Open Quantum Materials Database"}, "values": {"infrared_active_lines": 14, "strongest_line_cm-1": 213, "its_intensity_km_per_mol": 747, "total_intensity_km_per_mol": 1641, "highest_polar_longitudinal_frequency_cm-1": 263, "lines": [{"frequency_cm-1": 85, "symmetry": "E (⊥ c)", "relative_intensity": 0, "raman_active": true, "kinetic_energy": "Pt 63%, In 26%"}, {"frequency_cm-1": 85, "symmetry": "E (⊥ c)", "relative_intensity": 0, "raman_active": true, "kinetic_energy": "Pt 67%, Sb 19%"}, {"frequency_cm-1": 99, "symmetry": "B2 (∥ c)", "relative_intensity": 0, "raman_active": true, "kinetic_energy": "Pt 63%, In 18%, Sb 18%"}, {"frequency_cm-1": 100, "symmetry": "B1", "relative_intensity": null, "raman_active": true, "kinetic_energy": "Pt 63%, In 25%"}, {"frequency_cm-1": 128, "symmetry": "A1", "relative_intensity": null, "raman_active": true, "kinetic_energy": "Pt 100%"}, {"frequency_cm-1": 129, "symmetry": "A2", "relative_intensity": null, "raman_active": false, "kinetic_energy": "Pt 100%"}, {"frequency_cm-1": 131, "symmetry": "E (⊥ c)", "relative_intensity": 0, "raman_active": true, "kinetic_energy": "In 40%, Sb 40%, Ti 20%"}, {"frequency_cm-1": 131, "symmetry": "B1", "relative_intensity": null, "raman_active": true, "kinetic_energy": "Sb 39%, In 37%, Ti 22%"}, {"frequency_cm-1": 144, "symmetry": "A2", "relative_intensity": null, "raman_active": false, "kinetic_energy": "Pt 100%"}, {"frequency_cm-1": 160, "symmetry": "E (⊥ c)", "relative_intensity": 0, "raman_active": true, "kinetic_energy": "In 41%, Pt 33%, Ti 21%"}, {"frequency_cm-1": 168, "symmetry": "E (⊥ c)", "relative_intensity": 2, "raman_active": true, "kinetic_energy": "Sb 39%, Pt 29%, Ti 18%", "motion": "stretches Pt–Sb"}, {"frequency_cm-1": 179, "symmetry": "B2 (∥ c)", "relative_intensity": 21, "raman_active": true, "kinetic_energy": "In 52%, Pt 39%"}, {"frequency_cm-1": 180, "symmetry": "E (⊥ c)", "relative_intensity": 45, "raman_active": true, "kinetic_energy": "Sb 38%, Pt 37%, In 23%", "motion": "stretches Pt–Sb"}, {"frequency_cm-1": 186, "symmetry": "B1", "relative_intensity": null, "raman_active": true, "kinetic_energy": "Sb 37%, Pt 36%, In 27%", "motion": "stretches Pt–Sb"}, {"frequency_cm-1": 186, "symmetry": "B2 (∥ c)", "relative_intensity": 1, "raman_active": true, "kinetic_energy": "Sb 56%, Pt 35%", "motion": "stretches Pt–Sb"}, {"frequency_cm-1": 213, "symmetry": "E (⊥ c)", "relative_intensity": 100, "raman_active": true, "kinetic_energy": "Ti 87%"}, {"frequency_cm-1": 215, "symmetry": "B2 (∥ c)", "relative_intensity": 48, "raman_active": true, "kinetic_energy": "Ti 85%"}, {"frequency_cm-1": 238, "symmetry": "A1", "relative_intensity": null, "raman_active": true, "kinetic_energy": "Ti 100%"}, {"frequency_cm-1": 238, "symmetry": "A2", "relative_intensity": null, "raman_active": false, "kinetic_energy": "Ti 100%"}, {"frequency_cm-1": 243, "symmetry": "E (⊥ c)", "relative_intensity": 0, "raman_active": true, "kinetic_energy": "Ti 77%"}, {"frequency_cm-1": 249, "symmetry": "E (⊥ c)", "relative_intensity": 0, "raman_active": true, "kinetic_energy": "Ti 82%"}, {"frequency_cm-1": 257, "symmetry": "B1", "relative_intensity": null, "raman_active": true, "kinetic_energy": "Ti 77%"}, {"frequency_cm-1": 263, "symmetry": "E (⊥ c)", "relative_intensity": 1, "raman_active": true, "kinetic_energy": "Ti 80%"}]}, "ground_state": {"method": "r²SCAN", "program": "dft", "energy_above_hull_meV_per_atom": 0, "magnetic_order": "none"}, "notes_on_the_results": {"notes": ["The Born charges, as means over directions and each element's atoms, are 2.80 for Ti, −4.29 for Pt, 1.29 for In and 1.69 for Sb."]}, "run_times": {"this_property": ["r²SCAN DFPT Γ-point phonons, permittivity and Born charges with their ground state (12 atoms, 5×5×5 k-mesh, further k-points of its own for the field's response): 1.8 min on 16 vCPUs (Intel Xeon)."]}}